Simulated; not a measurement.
{"material": "amorphous Al₀.₈Si₀.₂O₁.₁₆N₀.₂₉ on GaN", "family": "amorphous insulators on GaN and silicon carbide", "design": {"channel": "GaN", "host": "Al", "guest": "Si", "share": 0.2, "nitrogen": 0.2}, "what": "one periodic stack of amorphous Al₀.₈Si₀.₂O₁.₁₆N₀.₂₉ and GaN(0001), with two interfaces", "formula": "Al44Ga120H18N138O70Si11", "method": "Quenched from the melt with the learned potential PET-MAD, and partly relaxed in r²SCAN with the channel's inner planes held. The barriers use this stack's line-up, HSE06 edges for the channel, and dielectric-dependent PBE0 edges for the vibrating glass. The channel is two mirrored halves, whose backs are capped with hydrogen and face each other across a gap.", "check_against_measurements": {"summary": "Barriers for holes were compared with 18 photoemission values from three groups, mostly of simple oxides on GaN. A change of insulator within one group's values was 0.63 eV off, against 1.03 eV for predicting no change, but among the metal oxides alone it was hardly better than predicting no change. Barriers for electrons failed the same check (1.6 eV off, no better than no change), and oxynitrides, the interface's own dipole and the other properties are unchecked.", "properties": {"barrier for holes": {"bar": "missed, with an error in a change of 0.63 eV, where 0.5 was allowed and predicting no change gives 1.03", "least_change_taken_as_resolved": "0.65 eV"}}, "failed": {"barrier for electrons": "an error in a change of 1.63 eV, against a bar of 0.50 and 1.60 for predicting no change"}}, "known_limit": "Against 12 measured cases on GaN and SiC, ten of this method's conduction edges were within about 0.8 eV, as often high as low. MgO's was about 3 eV too low, and that of an oxide of Al and Ti 1.5 eV too high. So a change in the barrier for electrons between insulators was no better than predicting none.", "caveats": ["By our own rule, a cell is partly crystallised if its cations' strongest Bragg peak is over half a perfect crystal's. Glassy ones have 0.15 to 0.4 of it, and some lie between.", "The hybrid's gaps of these glasses can miss those of real films by about 2 eV either way. Silica's is 9.9 eV against a measured 8.9 (Afanas'ev and Stesmans, 2000), and MgO's barriers on GaN are 2.3 eV for holes and 0.1 for electrons, against a measured 1.2 and 2.8 (Supardan and colleagues, 2019)."], "against_photoemission": "This very pair wasn't compared. In the check's Al₂O₃ on GaN, the insulator's conduction edge over the channel's valence edge is 0.13 eV above the median of 3 series of measurements (whose values span 0.8 eV), and the barrier for holes is within 0.1 eV of the median of 2 series of measurements (whose values span 0.8 eV). Nitrogen moves the valence edge, and this design may miss by another amount.", "quench_ps": 13.8, "partly_crystallised": false, "strongest_bragg_peak_of_the_cations": 0.252, "barriers_ev": {"electrons": 3.051, "holes": 0.253}, "r2scan_gap_at_one_k_point_ev": 0.588, "largest_force_left_ev_angstrom": 0.146, "structure_from_learned_potential": {"lattice_angstrom": [[9.567, 5.524, 0.0], [-9.567, 5.524, 0.0], [0.0, 0.0, 47.115]], "sites_fractional": [["Ga", 0.003, 0.4994, 0.5933], ["Ga", 0.1645, 0.8299, 0.5937], ["Ga", 0.0184, 0.0034, 0.6033], ["Ga", 0.1722, 0.3355, 0.5983], ["Ga", 0.3417, 0.6732, 0.5935], ["Ga", 0.346, 0.1708, 0.5939], ["Ga", 0.4991, 0.5058, 0.5928], ["Ga", 0.6746, 0.8359, 0.5943], ["Ga", 0.5028, 0.9993, 0.5929], ["Ga", 0.6515, 0.3231, 0.5935], ["Ga", 0.8306, 0.6653, 0.5958], ["Ga", 0.8365, 0.1703, 0.5962], ["N", 0.17, 0.6669, 0.5805], ["N", 0.3328, 0.9961, 0.5814], ["N", 0.1752, 0.1702, 0.5838], ["N", 0.3311, 0.5015, 0.5817], ["N", 0.5091, 0.837, 0.5806], ["N", 0.501, 0.3445, 0.579], ["N", 0.6678, 0.669, 0.5805], ["N", 0.8456, 0.0047, 0.5855], ["N", 0.6701, 0.1668, 0.5811], ["N", 0.8288, 0.494, 0.5839], ["N", 0.9981, 0.8332, 0.5832], ["N", 0.0048, 0.332, 0.5819], ["Ga", 0.1673, 0.667, 0.5396], ["Ga", 0.3328, 0.9994, 0.5398], ["Ga", 0.1668, 0.1667, 0.5417], ["Ga", 0.3318, 0.4991, 0.5402], ["Ga", 0.5013, 0.8335, 0.5395], ["Ga", 0.4998, 0.3347, 0.5387], ["Ga", 0.6668, 0.6669, 0.5396], ["Ga", 0.8367, 0.0012, 0.5419], ["Ga", 0.6681, 0.1669, 0.5397], ["Ga", 0.8327, 0.4997, 0.5407], ["Ga", 0.9994, 0.8346, 0.5412], ["Ga", 0.0013, 0.3327, 0.5406], ["N", 0.0, 0.5, 0.5268], ["N", 0.1667, 0.8333, 0.5268], ["N", 0.0, 0.0, 0.5268], ["N", 0.1667, 0.3333, 0.5268], ["N", 0.3333, 0.6667, 0.5268], ["N", 0.3333, 0.1667, 0.5268], ["N", 0.5, 0.5, 0.5268], ["N", 0.6667, 0.8333, 0.5268], ["N", 0.5, 0.0, 0.5268], ["N", 0.6667, 0.3333, 0.5268], ["N", 0.8333, 0.6667, 0.5268], ["N", 0.8333, 0.1667, 0.5268], ["Ga", 0.0, 0.5, 0.4853], ["Ga", 0.1667, 0.8333, 0.4853], ["Ga", 0.0, 0.0, 0.4853], ["Ga", 0.1667, 0.3333, 0.4853], ["Ga", 0.3333, 0.6667, 0.4853], ["Ga", 0.3333, 0.1667, 0.4853], ["Ga", 0.5, 0.5, 0.4853], ["Ga", 0.6667, 0.8333, 0.4853], ["Ga", 0.5, 0.0, 0.4853], ["Ga", 0.6667, 0.3333, 0.4853], ["Ga", 0.8333, 0.6667, 0.4853], ["Ga", 0.8333, 0.1667, 0.4853], ["N", 0.1667, 0.6667, 0.4717], ["N", 0.3333, 1.0, 0.4717], ["N", 0.1667, 0.1667, 0.4717], ["N", 0.3333, 0.5, 0.4717], ["N", 0.5, 0.8333, 0.4717], ["N", 0.5, 0.3333, 0.4717], ["N", 0.6667, 0.6667, 0.4717], ["N", 0.8333, 1.0, 0.4717], ["N", 0.6667, 0.1667, 0.4717], ["N", 0.8333, 0.5, 0.4717], ["N", 0.0, 0.8333, 0.4717], ["N", 1.0, 0.3333, 0.4717], ["Ga", 0.1667, 0.6667, 0.4301], ["Ga", 0.3333, 1.0, 0.4301], ["Ga", 0.1667, 0.1667, 0.4301], ["Ga", 0.3333, 0.5, 0.4301], ["Ga", 0.5, 0.8333, 0.4301], ["Ga", 0.5, 0.3333, 0.4301], ["Ga", 0.6667, 0.6667, 0.4301], ["Ga", 0.8333, 1.0, 0.4301], ["Ga", 0.6667, 0.1667, 0.4301], ["Ga", 0.8333, 0.5, 0.4301], ["Ga", 0.0, 0.8333, 0.4301], ["Ga", 1.0, 0.3333, 0.4301], ["N", 0.0, 0.5, 0.4166], ["N", 0.1667, 0.8333, 0.4166], ["N", 0.0, 0.0, 0.4166], ["N", 0.1667, 0.3333, 0.4166], ["N", 0.3333, 0.6667, 0.4166], ["N", 0.3333, 0.1667, 0.4166], ["N", 0.5, 0.5, 0.4166], ["N", 0.6667, 0.8333, 0.4166], ["N", 0.5, 0.0, 0.4166], ["N", 0.6667, 0.3333, 0.4166], ["N", 0.8333, 0.6667, 0.4166], ["N", 0.8333, 0.1667, 0.4166], ["Ga", 0.0, 0.5, 0.375], ["Ga", 0.1667, 0.8333, 0.375], ["Ga", 0.0, 0.0, 0.375], ["Ga", 0.1667, 0.3333, 0.375], ["Ga", 0.3333, 0.6667, 0.375], ["Ga", 0.3333, 0.1667, 0.375], ["Ga", 0.5, 0.5, 0.375], ["Ga", 0.6667, 0.8333, 0.375], ["Ga", 0.5, 0.0, 0.375], ["Ga", 0.6667, 0.3333, 0.375], ["Ga", 0.8333, 0.6667, 0.375], ["Ga", 0.8333, 0.1667, 0.375], ["N", 0.1667, 0.6667, 0.3614], ["N", 0.3333, 1.0, 0.3614], ["N", 0.1667, 0.1667, 0.3614], ["N", 0.3333, 0.5, 0.3614], ["N", 0.5, 0.8333, 0.3614], ["N", 0.5, 0.3333, 0.3614], ["N", 0.6667, 0.6667, 0.3614], ["N", 0.8333, 1.0, 0.3614], ["N", 0.6667, 0.1667, 0.3614], ["N", 0.8333, 0.5, 0.3614], ["N", 0.0, 0.8333, 0.3614], ["N", 1.0, 0.3333, 0.3614], ["H", 0.3333, 1.0, 0.3398], ["H", 0.1667, 0.1667, 0.3398], ["H", 0.3333, 0.5, 0.3398], ["H", 0.5, 0.8333, 0.3398], ["H", 0.6667, 0.6667, 0.3398], ["H", 0.6667, 0.1667, 0.3398], ["H", 0.8333, 0.5, 0.3398], ["H", 0.0, 0.8333, 0.3398], ["H", 1.0, 0.3333, 0.3398], ["Ga", 0.9973, 0.4998, 0.0008], ["Ga", 0.1694, 0.833, 0.9977], ["Ga", 0.0, 0.0038, 0.0026], ["Ga", 0.1626, 0.3363, 0.002], ["Ga", 0.3333, 0.664, 0.9931], ["Ga", 0.3285, 0.167, 0.0018], ["Ga", 0.5024, 0.5045, 0.0027], ["Ga", 0.6679, 0.8307, 0.0037], ["Ga", 0.5023, 0.9977, 0.0018], ["Ga", 0.658, 0.3314, 0.0031], ["Ga", 0.8358, 0.6674, 0.9986], ["Ga", 0.8294, 0.168, 0.9988], ["N", 0.1682, 0.6671, 0.0115], ["N", 0.3329, 0.9997, 0.0124], ["N", 0.1647, 0.1706, 0.0151], ["N", 0.3323, 0.5021, 0.0127], ["N", 0.4954, 0.8261, 0.0132], ["N", 0.4934, 0.3336, 0.0156], ["N", 0.6723, 0.6672, 0.0152], ["N", 0.8328, 0.0042, 0.0141], ["N", 0.6665, 0.1682, 0.015], ["N", 0.8295, 0.5, 0.0133], ["N", 0.0026, 0.8342, 0.0129], ["N", 0.9947, 0.3327, 0.0141], ["Ga", 0.1684, 0.6673, 0.0538], ["Ga", 0.3328, 0.9994, 0.0548], ["Ga", 0.1668, 0.1676, 0.0561], ["Ga", 0.3331, 0.5015, 0.0546], ["Ga", 0.4978, 0.8309, 0.0548], ["Ga", 0.4991, 0.3333, 0.0563], ["Ga", 0.6682, 0.6666, 0.0561], ["Ga", 0.8335, 0.0015, 0.0556], ["Ga", 0.6673, 0.1667, 0.0557], ["Ga", 0.8333, 0.5006, 0.0551], ["Ga", 0.0006, 0.8327, 0.0547], ["Ga", 0.9986, 0.3328, 0.0554], ["N", 0.0, 0.5, 0.0687], ["N", 0.1667, 0.8333, 0.0687], ["N", 0.0, 0.0, 0.0687], ["N", 0.1667, 0.3333, 0.0687], ["N", 0.3333, 0.6667, 0.0687], ["N", 0.3333, 0.1667, 0.0687], ["N", 0.5, 0.5, 0.0687], ["N", 0.6667, 0.8333, 0.0687], ["N", 0.5, 0.0, 0.0687], ["N", 0.6667, 0.3333, 0.0687], ["N", 0.8333, 0.6667, 0.0687], ["N", 0.8333, 0.1667, 0.0687], ["Ga", 0.0, 0.5, 0.1102], ["Ga", 0.1667, 0.8333, 0.1102], ["Ga", 0.0, 0.0, 0.1102], ["Ga", 0.1667, 0.3333, 0.1102], ["Ga", 0.3333, 0.6667, 0.1102], ["Ga", 0.3333, 0.1667, 0.1102], ["Ga", 0.5, 0.5, 0.1102], ["Ga", 0.6667, 0.8333, 0.1102], ["Ga", 0.5, 0.0, 0.1102], ["Ga", 0.6667, 0.3333, 0.1102], ["Ga", 0.8333, 0.6667, 0.1102], ["Ga", 0.8333, 0.1667, 0.1102], ["N", 0.1667, 0.6667, 0.1238], ["N", 0.3333, 1.0, 0.1238], ["N", 0.1667, 0.1667, 0.1238], ["N", 0.3333, 0.5, 0.1238], ["N", 0.5, 0.8333, 0.1238], ["N", 0.5, 0.3333, 0.1238], ["N", 0.6667, 0.6667, 0.1238], ["N", 0.8333, 1.0, 0.1238], ["N", 0.6667, 0.1667, 0.1238], ["N", 0.8333, 0.5, 0.1238], ["N", 0.0, 0.8333, 0.1238], ["N", 1.0, 0.3333, 0.1238], ["Ga", 0.1667, 0.6667, 0.1654], ["Ga", 0.3333, 1.0, 0.1654], ["Ga", 0.1667, 0.1667, 0.1654], ["Ga", 0.3333, 0.5, 0.1654], ["Ga", 0.5, 0.8333, 0.1654], ["Ga", 0.5, 0.3333, 0.1654], ["Ga", 0.6667, 0.6667, 0.1654], ["Ga", 0.8333, 1.0, 0.1654], ["Ga", 0.6667, 0.1667, 0.1654], ["Ga", 0.8333, 0.5, 0.1654], ["Ga", 0.0, 0.8333, 0.1654], ["Ga", 1.0, 0.3333, 0.1654], ["N", 0.0, 0.5, 0.179], ["N", 0.1667, 0.8333, 0.179], ["N", 0.0, 0.0, 0.179], ["N", 0.1667, 0.3333, 0.179], ["N", 0.3333, 0.6667, 0.179], ["N", 0.3333, 0.1667, 0.179], ["N", 0.5, 0.5, 0.179], ["N", 0.6667, 0.8333, 0.179], ["N", 0.5, 0.0, 0.179], ["N", 0.6667, 0.3333, 0.179], ["N", 0.8333, 0.6667, 0.179], ["N", 0.8333, 0.1667, 0.179], ["Ga", 0.0, 0.5, 0.2205], ["Ga", 0.1667, 0.8333, 0.2205], ["Ga", 0.0, 0.0, 0.2205], ["Ga", 0.1667, 0.3333, 0.2205], ["Ga", 0.3333, 0.6667, 0.2205], ["Ga", 0.3333, 0.1667, 0.2205], ["Ga", 0.5, 0.5, 0.2205], ["Ga", 0.6667, 0.8333, 0.2205], ["Ga", 0.5, 0.0, 0.2205], ["Ga", 0.6667, 0.3333, 0.2205], ["Ga", 0.8333, 0.6667, 0.2205], ["Ga", 0.8333, 0.1667, 0.2205], ["N", 0.1667, 0.6667, 0.2341], ["N", 0.3333, 1.0, 0.2341], ["N", 0.1667, 0.1667, 0.2341], ["N", 0.3333, 0.5, 0.2341], ["N", 0.5, 0.8333, 0.2341], ["N", 0.5, 0.3333, 0.2341], ["N", 0.6667, 0.6667, 0.2341], ["N", 0.8333, 1.0, 0.2341], ["N", 0.6667, 0.1667, 0.2341], ["N", 0.8333, 0.5, 0.2341], ["N", 0.0, 0.8333, 0.2341], ["N", 1.0, 0.3333, 0.2341], ["H", 0.3333, 1.0, 0.2557], ["H", 0.1667, 0.1667, 0.2557], ["H", 0.3333, 0.5, 0.2557], ["H", 0.5, 0.8333, 0.2557], ["H", 0.6667, 0.6667, 0.2557], ["H", 0.6667, 0.1667, 0.2557], ["H", 0.8333, 0.5, 0.2557], ["H", 0.0, 0.8333, 0.2557], ["H", 1.0, 0.3333, 0.2557], ["Al", 0.8988, 0.5491, 0.9381], ["N", 0.5965, 0.8851, 0.9168], ["O", 0.0659, 0.1551, 0.9155], ["O", 0.3496, 0.7564, 0.7835], ["Si", 0.2299, 0.355, 0.7806], ["Al", 0.5372, 0.8589, 0.6531], ["N", 0.3341, 0.8368, 0.9016], ["O", 0.3029, 0.6821, 0.8438], ["Al", 0.2753, 0.8364, 0.7593], ["N", 0.7875, 0.6062, 0.8653], ["Al", 0.6687, 0.4709, 0.7761], ["O", 0.1505, 0.9876, 0.8112], ["Al", 0.683, 0.6736, 0.9468], ["O", 0.9717, 0.4734, 0.9617], ["O", 0.3569, 0.1569, 0.7143], ["O", 0.0184, 0.6572, 0.9119], ["O", 0.6193, 0.7792, 0.7821], ["O", 0.0733, 0.5501, 0.799], ["O", 0.7179, 0.8053, 0.7203], ["O", 0.0337, 0.019, 0.9637], ["Al", 0.0135, 0.3543, 0.6483], ["Al", 0.4747, 0.3421, 0.949], ["Al", 0.1272, 0.2387, 0.8441], ["Al", 0.8016, 0.0591, 0.8576], ["Si", 0.5034, 0.1551, 0.7799], ["O", 0.3021, 0.4897, 0.6947], ["O", 0.4956, 0.5321, 0.6334], ["N", 0.636, 0.0531, 0.8627], ["O", 0.3167, 0.1992, 0.9631], ["O", 0.8394, 0.497, 0.772], ["O", 0.642, 0.6508, 0.9104], ["O", 0.5486, 0.0047, 0.9642], ["O", 0.9421, 0.6965, 0.8105], ["N", 0.5135, 0.3047, 0.7679], ["O", 0.8482, 0.2213, 0.6345], ["Al", 0.1493, 0.913, 0.6584], ["O", 0.3206, 0.5194, 0.7916], ["O", 0.0722, 0.9133, 0.9127], ["Al", 0.1889, 0.9758, 0.845], ["N", 0.3282, 0.6415, 0.9539], ["Al", 0.5364, 0.1218, 0.8456], ["N", 0.0883, 0.768, 0.7665], ["O", 0.6477, 0.8013, 0.6347], ["N", 0.1246, 0.2418, 0.8043], ["O", 0.1188, 0.2196, 0.6942], ["O", 0.3591, 0.2929, 0.6643], ["Al", 0.0225, 0.0234, 0.8919], ["O", 0.8939, 0.1732, 0.7644], ["N", 0.2564, 0.3281, 0.747], ["Si", 0.9406, 0.3983, 0.7135], ["O", 0.1887, 0.6312, 0.68], ["Al", 0.543, 0.9852, 0.8961], ["O", 0.3544, 0.9906, 0.8535], ["O", 0.6676, 0.012, 0.7336], ["N", 0.8108, 0.1648, 0.9567], ["O", 0.3302, 0.0236, 0.6602], ["O", 0.3782, 0.0121, 0.7668], ["Al", 0.7513, 0.8672, 0.8076], ["O", 0.7966, 0.3879, 0.9206], ["O", 0.9184, 0.3297, 0.6809], ["Si", 0.3519, 0.669, 0.7075], ["N", 0.6014, 0.2196, 0.672], ["Al", 0.0339, 0.8687, 0.7883], ["O", 0.545, 0.3756, 0.9145], ["N", 0.658, 0.5135, 0.8141], ["O", 0.1548, 0.8388, 0.9571], ["Si", 0.6508, 0.6585, 0.6467], ["O", 0.5006, 0.166, 0.8139], ["Al", 0.4759, 0.4852, 0.9032], ["Al", 0.4176, 0.7466, 0.9221], ["Al", 0.2438, 0.6259, 0.8086], ["O", 0.138, 0.0933, 0.8614], ["O", 0.4628, 0.456, 0.8661], ["Al", 0.3507, 0.4469, 0.6588], ["O", 0.9936, 0.4967, 0.8648], ["O", 0.7001, 0.0104, 0.6737], ["O", 0.6816, 0.61, 0.7522], ["Al", 0.1756, 0.8202, 0.9185], ["Si", 0.1236, 0.6956, 0.7046], ["N", 0.26, 0.731, 0.7269], ["Al", 0.9643, 0.6288, 0.8746], ["Al", 0.4033, 0.2868, 0.7389], ["N", 0.1718, 0.3428, 0.6399], ["O", 0.3591, 0.7089, 0.6326], ["O", 0.5596, 0.7213, 0.8583], ["O", 0.1483, 0.7925, 0.6325], ["Si", 0.9866, 0.6143, 0.7837], ["O", 0.7988, 0.2871, 0.7285], ["O", 0.5252, 0.9956, 0.6332], ["Si", 0.1852, 0.3479, 0.716], ["Al", 0.4463, 0.6816, 0.7703], ["Al", 0.251, 0.4799, 0.9327], ["O", 0.9697, 0.2151, 0.8623], ["O", 0.0783, 0.4, 0.7259], ["Al", 0.6478, 0.1794, 0.9487], ["Al", 0.3876, 0.582, 0.8616], ["Al", 0.7474, 0.1858, 0.6685], ["O", 0.653, 0.1598, 0.7748], ["O", 0.5519, 0.5161, 0.9642], ["Al", 0.0563, 0.3928, 0.8761], ["N", 0.853, 0.6818, 0.9564], ["O", 0.4938, 0.2053, 0.6207], ["Al", 0.1648, 0.1925, 0.9456], ["Al", 0.1919, 0.6688, 0.6444], ["O", 0.1254, 0.3232, 0.9618], ["O", 0.7002, 0.8281, 0.9645], ["O", 0.7809, 0.6533, 0.6333], ["Al", 0.7141, 0.748, 0.8747], ["O", 0.5729, 0.1415, 0.9145], ["Si", 0.7523, 0.1555, 0.7508], ["N", 0.8965, 0.9141, 0.7795], ["O", 0.0476, 0.5115, 0.6319], ["Al", 0.0086, 0.8628, 0.9484], ["O", 0.1123, 0.796, 0.8614], ["O", 0.7951, 0.7902, 0.8339], ["O", 0.8257, 0.0391, 0.82], ["O", 0.0977, 0.8099, 0.6892], ["O", 0.6281, 0.6297, 0.6794], ["N", 0.4818, 0.7835, 0.6875], ["O", 0.844, 0.9377, 0.8794], ["Al", 0.1679, 0.1862, 0.6605], ["Al", 0.5966, 0.4379, 0.849], ["O", 0.5961, 0.2902, 0.8637], ["Al", 0.6478, 0.9064, 0.7054], ["O", 0.9712, 0.5568, 0.7125], ["Al", 0.7548, 0.795, 0.7557], ["Al", 0.284, 0.8107, 0.8637], ["O", 0.2127, 0.4165, 0.8572], ["Al", 0.4738, 0.2688, 0.6895], ["Si", 0.7985, 0.6455, 0.8293], ["Si", 0.4842, 0.1096, 0.6486], ["Al", 0.6043, 0.6063, 0.7169], ["Al", 0.9504, 0.1035, 0.7899], ["Al", 0.6454, 0.3107, 0.8995], ["O", 0.0823, 0.4087, 0.9143], ["O", 0.5178, 0.4201, 0.7127], ["O", 0.3345, 0.3766, 0.9292], ["N", 0.0849, 0.0211, 0.6412], ["O", 0.3683, 0.5837, 0.901], ["O", 0.4465, 0.6401, 0.7343], ["Al", 0.9705, 0.324, 0.9439], ["O", 0.5991, 0.2917, 0.9651], ["Al", 0.6822, 0.9653, 0.9484]]}, "structure_after_r2scan": {"lattice_angstrom": [[9.567, 5.524, 0.0], [-9.567, 5.524, 0.0], [0.0, 0.0, 47.115]], "sites_fractional": [["Ga", 0.0011, 0.4983, 0.5934], ["Ga", 0.1623, 0.8294, 0.5943], ["Ga", 0.0183, 0.0045, 0.6037], ["Ga", 0.1727, 0.3372, 0.5991], ["Ga", 0.3392, 0.6727, 0.5939], ["Ga", 0.3443, 0.17, 0.5944], ["Ga", 0.4965, 0.5042, 0.5914], ["Ga", 0.6722, 0.8355, 0.5945], ["Ga", 0.5015, 0.9989, 0.5931], ["Ga", 0.6497, 0.3224, 0.5939], ["Ga", 0.8283, 0.6652, 0.5968], ["Ga", 0.8358, 0.1707, 0.5965], ["N", 0.1679, 0.6668, 0.5805], ["N", 0.3312, 0.9953, 0.5815], ["N", 0.1745, 0.1708, 0.5839], ["N", 0.3291, 0.5024, 0.5811], ["N", 0.5073, 0.8364, 0.5806], ["N", 0.4994, 0.3425, 0.5787], ["N", 0.6673, 0.6693, 0.5805], ["N", 0.8435, 0.0042, 0.5856], ["N", 0.6689, 0.1666, 0.5812], ["N", 0.8271, 0.4946, 0.5842], ["N", 0.9958, 0.8326, 0.5834], ["N", 0.0039, 0.3318, 0.5819], ["Ga", 0.1672, 0.6671, 0.5398], ["Ga", 0.3325, 0.9991, 0.5401], ["Ga", 0.1669, 0.1673, 0.542], ["Ga", 0.3309, 0.4991, 0.5401], ["Ga", 0.5012, 0.8334, 0.5397], ["Ga", 0.4996, 0.3342, 0.5387], ["Ga", 0.6673, 0.6674, 0.5397], ["Ga", 0.8365, 0.0013, 0.5423], ["Ga", 0.668, 0.1669, 0.54], ["Ga", 0.8322, 0.4998, 0.5411], ["Ga", 0.9988, 0.8344, 0.5416], ["Ga", 0.0013, 0.3326, 0.5408], ["N", 0.0, 0.5, 0.5268], ["N", 0.1667, 0.8333, 0.5268], ["N", 0.0, 0.0, 0.5268], ["N", 0.1667, 0.3333, 0.5268], ["N", 0.3333, 0.6667, 0.5268], ["N", 0.3333, 0.1667, 0.5268], ["N", 0.5, 0.5, 0.5268], ["N", 0.6667, 0.8333, 0.5268], ["N", 0.5, 0.0, 0.5268], ["N", 0.6667, 0.3333, 0.5268], ["N", 0.8333, 0.6667, 0.5268], ["N", 0.8333, 0.1667, 0.5268], ["Ga", 0.0, 0.5, 0.4853], ["Ga", 0.1667, 0.8333, 0.4853], ["Ga", 0.0, 0.0, 0.4853], ["Ga", 0.1667, 0.3333, 0.4853], ["Ga", 0.3333, 0.6667, 0.4853], ["Ga", 0.3333, 0.1667, 0.4853], ["Ga", 0.5, 0.5, 0.4853], ["Ga", 0.6667, 0.8333, 0.4853], ["Ga", 0.5, 0.0, 0.4853], ["Ga", 0.6667, 0.3333, 0.4853], ["Ga", 0.8333, 0.6667, 0.4853], ["Ga", 0.8333, 0.1667, 0.4853], ["N", 0.1667, 0.6667, 0.4717], ["N", 0.3333, 1.0, 0.4717], ["N", 0.1667, 0.1667, 0.4717], ["N", 0.3333, 0.5, 0.4717], ["N", 0.5, 0.8333, 0.4717], ["N", 0.5, 0.3333, 0.4717], ["N", 0.6667, 0.6667, 0.4717], ["N", 0.8333, 1.0, 0.4717], ["N", 0.6667, 0.1667, 0.4717], ["N", 0.8333, 0.5, 0.4717], ["N", 0.0, 0.8333, 0.4717], ["N", 1.0, 0.3333, 0.4717], ["Ga", 0.1667, 0.6667, 0.4301], ["Ga", 0.3333, 1.0, 0.4301], ["Ga", 0.1667, 0.1667, 0.4301], ["Ga", 0.3333, 0.5, 0.4301], ["Ga", 0.5, 0.8333, 0.4301], ["Ga", 0.5, 0.3333, 0.4301], ["Ga", 0.6667, 0.6667, 0.4301], ["Ga", 0.8333, 1.0, 0.4301], ["Ga", 0.6667, 0.1667, 0.4301], ["Ga", 0.8333, 0.5, 0.4301], ["Ga", 0.0, 0.8333, 0.4301], ["Ga", 1.0, 0.3333, 0.4301], ["N", 0.0, 0.5, 0.4166], ["N", 0.1667, 0.8333, 0.4166], ["N", 0.0, 0.0, 0.4166], ["N", 0.1667, 0.3333, 0.4166], ["N", 0.3333, 0.6667, 0.4166], ["N", 0.3333, 0.1667, 0.4166], ["N", 0.5, 0.5, 0.4166], ["N", 0.6667, 0.8333, 0.4166], ["N", 0.5, 0.0, 0.4166], ["N", 0.6667, 0.3333, 0.4166], ["N", 0.8333, 0.6667, 0.4166], ["N", 0.8333, 0.1667, 0.4166], ["Ga", 0.0, 0.5, 0.375], ["Ga", 0.1667, 0.8333, 0.375], ["Ga", 0.0, 0.0, 0.375], ["Ga", 0.1667, 0.3333, 0.375], ["Ga", 0.3333, 0.6667, 0.375], ["Ga", 0.3333, 0.1667, 0.375], ["Ga", 0.5, 0.5, 0.375], ["Ga", 0.6667, 0.8333, 0.375], ["Ga", 0.5, 0.0, 0.375], ["Ga", 0.6667, 0.3333, 0.375], ["Ga", 0.8333, 0.6667, 0.375], ["Ga", 0.8333, 0.1667, 0.375], ["N", 0.1667, 0.6667, 0.3614], ["N", 0.3333, 1.0, 0.3614], ["N", 0.1667, 0.1667, 0.3614], ["N", 0.3333, 0.5, 0.3614], ["N", 0.5, 0.8333, 0.3614], ["N", 0.5, 0.3333, 0.3614], ["N", 0.6667, 0.6667, 0.3614], ["N", 0.8333, 1.0, 0.3614], ["N", 0.6667, 0.1667, 0.3614], ["N", 0.8333, 0.5, 0.3614], ["N", 0.0, 0.8333, 0.3614], ["N", 1.0, 0.3333, 0.3614], ["H", 0.3333, 1.0, 0.3398], ["H", 0.1667, 0.1667, 0.3398], ["H", 0.3333, 0.5, 0.3398], ["H", 0.5, 0.8333, 0.3398], ["H", 0.6667, 0.6667, 0.3398], ["H", 0.6667, 0.1667, 0.3398], ["H", 0.8333, 0.5, 0.3398], ["H", 0.0, 0.8333, 0.3398], ["H", 1.0, 0.3333, 0.3398], ["Ga", 0.9982, 0.4978, 0.0005], ["Ga", 0.1695, 0.8308, 0.9972], ["Ga", 0.0008, 0.0016, 0.0022], ["Ga", 0.1633, 0.3338, 0.0016], ["Ga", 0.3335, 0.6611, 0.9928], ["Ga", 0.3294, 0.1652, 0.0016], ["Ga", 0.5028, 0.5026, 0.0024], ["Ga", 0.6685, 0.8289, 0.0033], ["Ga", 0.5035, 0.9969, 0.0012], ["Ga", 0.6581, 0.3291, 0.0029], ["Ga", 0.8356, 0.6651, 0.9983], ["Ga", 0.8297, 0.1658, 0.9984], ["N", 0.1687, 0.6654, 0.0114], ["N", 0.3334, 0.9977, 0.0122], ["N", 0.1653, 0.1684, 0.015], ["N", 0.3327, 0.4997, 0.0127], ["N", 0.4964, 0.8248, 0.013], ["N", 0.4941, 0.332, 0.0155], ["N", 0.6722, 0.6652, 0.0151], ["N", 0.8337, 0.0023, 0.014], ["N", 0.6675, 0.1668, 0.015], ["N", 0.8302, 0.4979, 0.0132], ["N", 0.0029, 0.8318, 0.0129], ["N", 0.9958, 0.3309, 0.014], ["Ga", 0.1683, 0.6672, 0.0536], ["Ga", 0.3329, 0.999, 0.0545], ["Ga", 0.1667, 0.1675, 0.0558], ["Ga", 0.3331, 0.5012, 0.0544], ["Ga", 0.4979, 0.8308, 0.0545], ["Ga", 0.499, 0.3333, 0.0561], ["Ga", 0.6682, 0.6664, 0.0559], ["Ga", 0.8337, 0.0015, 0.0553], ["Ga", 0.6675, 0.1665, 0.0556], ["Ga", 0.8333, 0.5005, 0.0549], ["Ga", 0.0006, 0.8323, 0.0545], ["Ga", 0.9986, 0.3325, 0.0551], ["N", 0.0, 0.5, 0.0687], ["N", 0.1667, 0.8333, 0.0687], ["N", 0.0, 0.0, 0.0687], ["N", 0.1667, 0.3333, 0.0687], ["N", 0.3333, 0.6667, 0.0687], ["N", 0.3333, 0.1667, 0.0687], ["N", 0.5, 0.5, 0.0687], ["N", 0.6667, 0.8333, 0.0687], ["N", 0.5, 0.0, 0.0687], ["N", 0.6667, 0.3333, 0.0687], ["N", 0.8333, 0.6667, 0.0687], ["N", 0.8333, 0.1667, 0.0687], ["Ga", 0.0, 0.5, 0.1102], ["Ga", 0.1667, 0.8333, 0.1102], ["Ga", 0.0, 0.0, 0.1102], ["Ga", 0.1667, 0.3333, 0.1102], ["Ga", 0.3333, 0.6667, 0.1102], ["Ga", 0.3333, 0.1667, 0.1102], ["Ga", 0.5, 0.5, 0.1102], ["Ga", 0.6667, 0.8333, 0.1102], ["Ga", 0.5, 0.0, 0.1102], ["Ga", 0.6667, 0.3333, 0.1102], ["Ga", 0.8333, 0.6667, 0.1102], ["Ga", 0.8333, 0.1667, 0.1102], ["N", 0.1667, 0.6667, 0.1238], ["N", 0.3333, 1.0, 0.1238], ["N", 0.1667, 0.1667, 0.1238], ["N", 0.3333, 0.5, 0.1238], ["N", 0.5, 0.8333, 0.1238], ["N", 0.5, 0.3333, 0.1238], ["N", 0.6667, 0.6667, 0.1238], ["N", 0.8333, 1.0, 0.1238], ["N", 0.6667, 0.1667, 0.1238], ["N", 0.8333, 0.5, 0.1238], ["N", 0.0, 0.8333, 0.1238], ["N", 1.0, 0.3333, 0.1238], ["Ga", 0.1667, 0.6667, 0.1654], ["Ga", 0.3333, 1.0, 0.1654], ["Ga", 0.1667, 0.1667, 0.1654], ["Ga", 0.3333, 0.5, 0.1654], ["Ga", 0.5, 0.8333, 0.1654], ["Ga", 0.5, 0.3333, 0.1654], ["Ga", 0.6667, 0.6667, 0.1654], ["Ga", 0.8333, 1.0, 0.1654], ["Ga", 0.6667, 0.1667, 0.1654], ["Ga", 0.8333, 0.5, 0.1654], ["Ga", 0.0, 0.8333, 0.1654], ["Ga", 1.0, 0.3333, 0.1654], ["N", 0.0, 0.5, 0.179], ["N", 0.1667, 0.8333, 0.179], ["N", 0.0, 0.0, 0.179], ["N", 0.1667, 0.3333, 0.179], ["N", 0.3333, 0.6667, 0.179], ["N", 0.3333, 0.1667, 0.179], ["N", 0.5, 0.5, 0.179], ["N", 0.6667, 0.8333, 0.179], ["N", 0.5, 0.0, 0.179], ["N", 0.6667, 0.3333, 0.179], ["N", 0.8333, 0.6667, 0.179], ["N", 0.8333, 0.1667, 0.179], ["Ga", 0.0, 0.5, 0.2205], ["Ga", 0.1667, 0.8333, 0.2205], ["Ga", 0.0, 0.0, 0.2205], ["Ga", 0.1667, 0.3333, 0.2205], ["Ga", 0.3333, 0.6667, 0.2205], ["Ga", 0.3333, 0.1667, 0.2205], ["Ga", 0.5, 0.5, 0.2205], ["Ga", 0.6667, 0.8333, 0.2205], ["Ga", 0.5, 0.0, 0.2205], ["Ga", 0.6667, 0.3333, 0.2205], ["Ga", 0.8333, 0.6667, 0.2205], ["Ga", 0.8333, 0.1667, 0.2205], ["N", 0.1667, 0.6667, 0.2341], ["N", 0.3333, 1.0, 0.2341], ["N", 0.1667, 0.1667, 0.2341], ["N", 0.3333, 0.5, 0.2341], ["N", 0.5, 0.8333, 0.2341], ["N", 0.5, 0.3333, 0.2341], ["N", 0.6667, 0.6667, 0.2341], ["N", 0.8333, 1.0, 0.2341], ["N", 0.6667, 0.1667, 0.2341], ["N", 0.8333, 0.5, 0.2341], ["N", 0.0, 0.8333, 0.2341], ["N", 1.0, 0.3333, 0.2341], ["H", 0.3333, 1.0, 0.2557], ["H", 0.1667, 0.1667, 0.2557], ["H", 0.3333, 0.5, 0.2557], ["H", 0.5, 0.8333, 0.2557], ["H", 0.6667, 0.6667, 0.2557], ["H", 0.6667, 0.1667, 0.2557], ["H", 0.8333, 0.5, 0.2557], ["H", 0.0, 0.8333, 0.2557], ["H", 1.0, 0.3333, 0.2557], ["Al", 0.8961, 0.5412, 0.938], ["N", 0.5947, 0.8793, 0.9167], ["O", 0.0649, 0.1475, 0.9154], ["O", 0.3432, 0.7459, 0.7838], ["Si", 0.2295, 0.3466, 0.7809], ["Al", 0.5309, 0.857, 0.6536], ["N", 0.3311, 0.8287, 0.9015], ["O", 0.2987, 0.6738, 0.8438], ["Al", 0.2692, 0.8262, 0.7598], ["N", 0.7833, 0.5987, 0.8651], ["Al", 0.6617, 0.4618, 0.776], ["O", 0.1473, 0.9757, 0.8108], ["Al", 0.6814, 0.6699, 0.9462], ["O", 0.9727, 0.4691, 0.9615], ["O", 0.3512, 0.1488, 0.7138], ["O", 0.0132, 0.6483, 0.9116], ["O", 0.617, 0.7753, 0.7813], ["O", 0.0668, 0.5386, 0.7991], ["O", 0.7116, 0.7913, 0.7183], ["O", 0.0358, 0.0143, 0.9636], ["Al", 0.015, 0.355, 0.649], ["Al", 0.4754, 0.3382, 0.9486], ["Al", 0.1242, 0.2311, 0.844], ["Al", 0.7981, 0.0517, 0.8571], ["Si", 0.4985, 0.1462, 0.7796], ["O", 0.2975, 0.4875, 0.6957], ["O", 0.4892, 0.5268, 0.6307], ["N", 0.6335, 0.0459, 0.8627], ["O", 0.3178, 0.1958, 0.9631], ["O", 0.8325, 0.4871, 0.7719], ["O", 0.6406, 0.645, 0.91], ["O", 0.5529, 0.0065, 0.964], ["O", 0.9367, 0.6867, 0.8104], ["N", 0.5048, 0.2952, 0.7683], ["O", 0.8489, 0.2204, 0.6347], ["Al", 0.1462, 0.9114, 0.6591], ["O", 0.3191, 0.5115, 0.7919], ["O", 0.0701, 0.906, 0.9123], ["Al", 0.1864, 0.9683, 0.8448], ["N", 0.3293, 0.6347, 0.9538], ["Al", 0.5338, 0.1139, 0.8455], ["N", 0.0821, 0.7564, 0.7664], ["O", 0.6394, 0.7969, 0.6348], ["N", 0.1229, 0.233, 0.8043], ["O", 0.1162, 0.2185, 0.6941], ["O", 0.3614, 0.2925, 0.6647], ["Al", 0.0201, 0.0165, 0.8915], ["O", 0.8939, 0.1707, 0.7648], ["N", 0.2526, 0.3217, 0.7469], ["Si", 0.9367, 0.3932, 0.714], ["O", 0.1786, 0.6242, 0.6798], ["Al", 0.5405, 0.9791, 0.896], ["O", 0.3514, 0.9841, 0.8538], ["O", 0.6717, 0.0025, 0.7343], ["N", 0.8129, 0.1612, 0.9564], ["O", 0.3278, 0.0187, 0.6593], ["O", 0.3753, 0.0026, 0.7661], ["Al", 0.7503, 0.8606, 0.8066], ["O", 0.7908, 0.3741, 0.9219], ["O", 0.9168, 0.3281, 0.6811], ["Si", 0.3491, 0.6661, 0.7083], ["N", 0.5994, 0.217, 0.672], ["Al", 0.0297, 0.8595, 0.7878], ["O", 0.5472, 0.3719, 0.9144], ["N", 0.6524, 0.5045, 0.814], ["O", 0.1524, 0.832, 0.9568], ["Si", 0.6368, 0.6507, 0.646], ["O", 0.4965, 0.1537, 0.8136], ["Al", 0.4758, 0.4796, 0.9027], ["Al", 0.4163, 0.741, 0.9217], ["Al", 0.2374, 0.6152, 0.8087], ["O", 0.1362, 0.0863, 0.8612], ["O", 0.4571, 0.4453, 0.866], ["Al", 0.3664, 0.4542, 0.6612], ["O", 0.985, 0.4854, 0.8652], ["O", 0.6974, 0.0072, 0.6738], ["O", 0.6729, 0.6015, 0.7521], ["Al", 0.1719, 0.8116, 0.9178], ["Si", 0.118, 0.6897, 0.7049], ["N", 0.2542, 0.7235, 0.727], ["Al", 0.9603, 0.6215, 0.8739], ["Al", 0.3962, 0.2757, 0.7391], ["N", 0.1764, 0.3477, 0.6405], ["O", 0.3541, 0.712, 0.6326], ["O", 0.5552, 0.7108, 0.8581], ["O", 0.1398, 0.7891, 0.6327], ["Si", 0.9801, 0.6036, 0.7837], ["O", 0.794, 0.2768, 0.7279], ["O", 0.5256, 0.9955, 0.633], ["Si", 0.1813, 0.3445, 0.7165], ["Al", 0.4432, 0.6745, 0.7709], ["Al", 0.2515, 0.4739, 0.9321], ["O", 0.9669, 0.2071, 0.8623], ["O", 0.0734, 0.3948, 0.7267], ["Al", 0.6544, 0.1829, 0.9476], ["Al", 0.3835, 0.5731, 0.8613], ["Al", 0.7461, 0.1837, 0.669], ["O", 0.6494, 0.1539, 0.7741], ["O", 0.5506, 0.5121, 0.964], ["Al", 0.0522, 0.3847, 0.8757], ["N", 0.8512, 0.676, 0.9562], ["O", 0.4926, 0.2042, 0.6207], ["Al", 0.1663, 0.188, 0.945], ["Al", 0.1856, 0.667, 0.6448], ["O", 0.1265, 0.3178, 0.9617], ["O", 0.7003, 0.8249, 0.9643], ["O", 0.7732, 0.6514, 0.6344], ["Al", 0.712, 0.741, 0.8737], ["O", 0.5689, 0.1349, 0.9144], ["Si", 0.7512, 0.1487, 0.751], ["N", 0.8934, 0.9065, 0.7785], ["O", 0.044, 0.509, 0.6316], ["Al", 0.0073, 0.8573, 0.948], ["O", 0.1092, 0.7878, 0.8613], ["O", 0.7899, 0.7815, 0.8333], ["O", 0.8246, 0.0315, 0.8197], ["O", 0.0938, 0.8064, 0.6896], ["O", 0.5787, 0.6, 0.6775], ["N", 0.4763, 0.782, 0.6878], ["O", 0.8421, 0.9299, 0.8789], ["Al", 0.1705, 0.1909, 0.6605], ["Al", 0.5926, 0.4302, 0.8488], ["O", 0.5938, 0.2832, 0.8633], ["Al", 0.6452, 0.9007, 0.7052], ["O", 0.9654, 0.551, 0.7129], ["Al", 0.751, 0.7876, 0.7545], ["Al", 0.2819, 0.804, 0.8636], ["O", 0.2085, 0.4095, 0.8569], ["Al", 0.4719, 0.2635, 0.6901], ["Si", 0.793, 0.6367, 0.8289], ["Si", 0.4829, 0.108, 0.6486], ["Al", 0.5888, 0.5954, 0.7175], ["Al", 0.9491, 0.0961, 0.7896], ["Al", 0.6433, 0.3029, 0.8989], ["O", 0.0822, 0.4027, 0.914], ["O", 0.5137, 0.4115, 0.7134], ["O", 0.3339, 0.3691, 0.9287], ["N", 0.0871, 0.0238, 0.6412], ["O", 0.3672, 0.5771, 0.9009], ["O", 0.4442, 0.636, 0.7346], ["Al", 0.9722, 0.3197, 0.9437], ["O", 0.5991, 0.2884, 0.9653], ["Al", 0.6801, 0.9615, 0.9479]]}, "definitions": "The barrier for holes is the channel's valence edge less the insulator's, and that for electrons is the insulator's conduction edge less the channel's. By our own rule, the glass's valence edge passes over one filled level for every 20 anions, which in oxides usually puts it 0.2 to 0.7 eV under the highest, and with nitrogen can put it further. Its conduction edge passes over up to as many empty levels that are spread over fewer than ten atoms.", "run_times": ["r²SCAN and HSE06 on the channel's crystal (4 atoms): 11 s on 16 vCPUs (Intel Xeon).", "melt, quench and vibrations of the glass with PET-MAD, 6 runs (125 atoms): 2,082 to 2,630 s each on 4 vCPUs (AMD EPYC).", "r²SCAN relaxation of the glass in the DFT code, 6 runs (125 atoms): 127 to 784 s each on 16 vCPUs (Intel Xeon).", "levels of the glass in the DFT code, once with HSE06 and twice with dielectric-dependent PBE0, 6 runs (125 atoms): 215 to 430 s each on 16 vCPUs (Intel Xeon).", "melt and quench of the insulator on the channel with PET-MAD, 10 runs (311 atoms): 1,290 to 1,848 s each on 16 vCPUs (AMD EPYC).", "r²SCAN relaxation of the stack in the DFT code, 10 runs (401 atoms): 410 to 2,162 s each on 16 vCPUs (AMD EPYC, Intel Xeon)."]}